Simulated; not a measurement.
{"formula": "Ba2SiO4", "space_group": "Pnma", "property": "point defect", "of": {"defect": "Ni on Si's site"}, "method": {"name": "r²SCAN supercell at one k-point, searched from several starting structures in PBEsol, relaxed in VASP, given its energies by single points in our DFT code, corrected for its size, and set against HSE06's band edges, with VASP's changes of energy in a larger supercell of 112 atoms", "program": "VASP 6.6.1 for the supercells' structures, with our DFT code for their energies, our DFT code for the band edges and the permittivity, and pydefect 0.10.1 for the correction", "known_error": "Twenty-nine levels of Ti to Cu, nearly all in tetrahedral semiconductors, were 0.2 eV from measured ones on average, but both in gaps of over 3.5 eV were 0.8 too high; formation energies were 0.5 eV off for Schottky and Frenkel pairs, nearly all in halides, and a like calculation of neutral oxygen vacancies was 0.8 eV off; those tests had no larger supercell. All those tests but the oxygen vacancies' had VASP's energies for the supercells, and not our DFT code's. The cells weren't relaxed again in our DFT code, which would usually change the energies only slightly. A capture's relaxation and emission peak are more sensitive to that."}, "notes": ["Charges from +2 to −4 were calculated, in a supercell of 56 atoms whose images lie 9.5 Å apart. There, at one mean-value k-point, away from Γ, VASP relaxed 47 defect structures with PBEsol, and then, with r²SCAN, the best at each charge that the defect held. A relaxation stops, often at its first step in the second functional, once it is predicted to gain under 4 meV more in the first or 8 meV in the second, and that gain is counted. One that runs out of steps may have up to 50 meV left. The size correction (after Kumagai and Oba) uses a static permittivity of 12.5 to 18.2 by axis.", "The remaining notes are on the crystal's structure and ground state.", "The gap in r²SCAN is typically 20 to 30% too narrow, by our tests."], "caution": "Some of these results are doubtful; see the notes after them.", "values": {"host_band_gap_eV": 6.42, "stable_charges": [2, 1, 0, -1, -2, -3, -4], "transition_levels": [{"charges": "+2/+1", "above_valence_band_eV": 0.36, "below_conduction_band_eV": 6.06}, {"charges": "+1/0", "above_valence_band_eV": 1.26, "below_conduction_band_eV": 5.16}, {"charges": "0/-1", "above_valence_band_eV": 2.23, "below_conduction_band_eV": 4.19}, {"charges": "-1/-2", "above_valence_band_eV": 3.88, "below_conduction_band_eV": 2.54}, {"charges": "-2/-3", "above_valence_band_eV": 5.21, "below_conduction_band_eV": 1.21}, {"charges": "-3/-4", "above_valence_band_eV": 6.14, "below_conduction_band_eV": 0.28}], "formation_energy_with_fermi_level_at_valence_band_top_eV": {"+2": -0.82, "+1": -0.46, "0": 0.8, "-1": 3.03, "-2": 6.91, "-3": 12.12, "-4": 18.27}, "formation_energy_with_fermi_level_in_mid_gap_eV": -0.18, "growth_for_these_energies": {"favours_the_defect": "most", "chemical_potentials_from_elements_at_0_K_eV": {"Ni": -1.15, "Si": -8.63}, "in_equilibrium_with": ["solid Ba₃SiO₅ from the Materials Project", "solid BaNiO₃ from the Materials Project"]}, "unpaired_electrons": {"+2": 0, "+1": null, "0": null, "-1": 3, "-2": 2, "-3": 1, "-4": 0}, "capture_of_a_carrier": {"charge_before": -2, "captures": "hole", "zero_phonon_line_eV": 3.88, "relaxation_energy_eV": 1.18, "mean_phonon_energy_meV": 54, "huang_rhys_factor": 22.0, "classical_barrier_to_nonradiative_capture_eV": 1.54, "emission_peak_if_radiative_eV": 2.7, "emission_width_at_300_K_eV": 0.67}}, "structure": {"cell": {"a": 7.521, "b": 5.802, "c": 10.257}, "sites": [["Ba", "4c", 0.0086, 0.25, 0.1943], ["Ba", "4c", 0.3389, 0.25, 0.9155], ["Si", "4c", 0.272, 0.25, 0.5794], ["O", "4c", 0.1941, 0.25, 0.4291], ["O", "4c", 0.4885, 0.25, 0.584], ["O", "8d", 0.1929, 0.0189, 0.6498]], "relaxed_in": "r²SCAN", "starting_structure": "a calculated one from the Materials Project"}, "ground_state": {"method": "r²SCAN", "program": "our DFT code", "energy_above_hull_meV_per_atom": 0, "magnetic_order": "none"}, "notes_on_the_results": {"notes": ["Aligned by the mean electrostatic potential, HSE06's valence-band top lies 0.78 eV below r²SCAN's, and its conduction-band bottom 0.29 eV above r²SCAN's, whose gap is 5.35 eV with the supercell's settings. Unless it is said below, a deep level stays put while those edges move, so its depth changes by that edge's shift.", "The formation energies and levels are from single points in our DFT code with r²SCAN, at the same k-point, on the structures that VASP relaxed: the perfect cell's and the defect's at charges of +2, +1, 0, −1, −2, −3 and −4. The elements' energies are our DFT code's too, as the chemical potentials are. The structures, the spins, the orbitals that decide which states count, the changes in the larger supercell and the relaxation that follows a capture are VASP's. So are r²SCAN's own gap and band edges above, and the energy by which the perfect crystal traps a carrier, which therefore compares only roughly with the energies here.", "With r²SCAN, VASP also relaxed the states that are stable or nearly so in a larger supercell, of 112 atoms whose images lie 12.7 Å apart, and corrected them likewise. That changed their energies by 0.00 eV at +2, +0.01 eV at +1, +0.02 eV at 0, −0.02 eV at −1, −0.01 eV at −2, −0.14 eV at −3 and −0.18 eV at −4. The results include those changes, while the structures, the relaxation that follows a capture and any other state's energy are the first cell's. Counting from the valence-band top, the first cell alone gave (+2/+1) at 0.35 eV; (+1/0) at 1.25 eV; (0/−1) at 2.27 eV; (−1/−2) at 3.87 eV; (−2/−3) at 5.34 eV; (−3/−4) at 6.18 eV. A still larger cell might move (−2/−3) by up to as much again, either way.", "At a charge of −2, with two unpaired electrons and 78% of the atoms' spin on one Ni, it has 4 O at 1.84 to 1.94 Å, where Si had 4 O at 1.64 Å. At a charge of −3, with one unpaired electron and 82% of the atoms' spin on one Ni, it has 3 O at 1.81 to 2.00 Å, where Si had 4 O at 1.64 Å (of which 1 O is now 2.40 Å away), and lies 0.5 Å off the site. At a charge of −1, with three unpaired electrons and 64% of the atoms' spin on one Ni, it has 4 O at 1.80 to 1.87 Å, where Si had 4 O at 1.64 Å. At a charge of 0, with two unpaired electrons and 60% of the atoms' spin on one Ni, it has 4 O at 1.75 to 1.78 Å, where Si had 4 O at 1.64 Å. At a charge of −4, it has 4 O at 1.89 to 2.10 Å, where Si had 4 O at 1.64 Å, and lies 0.3 Å off the site.", "At a charge of −2 the defect can capture a hole from the valence-band top, which frees 3.88 eV. The atoms then move, by 5.0 amu^½ Å in mass-weighted distance, and give 1.18 eV to phonons, so the emission peaks at 2.70 eV. Of that relaxation, 0.46 eV is the correction for the cell's size, mostly for the ions' polarisation beyond it. The motion and its forces are only those within the cell. By the forces that set off that motion, the phonons' mean energy is 54 meV, and so the Huang–Rhys factor is 22. That makes the band 0.59 eV wide at half its height in the cold, and 0.67 eV at 300 K. The two states' parabolas cross 1.5 eV up, which is the classical barrier to capture without light. Any error in HSE06's gap passes into these energies. Stiff modes rule the phonons' mean energy, so the Huang–Rhys factor is a lower bound. This isn't the light of a transition within Ni's own d or f shells, which wasn't calculated. The hole is taken from its band's edge, though by this method it first traps itself in this crystal, by 0.72 eV, which would lower the zero-phonon line by as much. In our tests in GaN, this method's emission peaks were 0.15 to 0.9 eV too low.", "Where Ni has a partly filled d or f shell, its levels are less sure, since r²SCAN misplaces such a shell. The spin isn't settled, since in the first supercell, with five unpaired electrons the charge of +1 lies only about 0.14 eV higher than with one; and with four unpaired electrons the charge of 0 lies only about 0.13 eV higher than with two. That near the conduction-band bottom, and at so high a charge, (−3/−4) may not lie in the gap at all, given the error of the correction for the cell's size.", "O₂ is taken as no richer than at 1000 K and 1 bar, and all else is at 0 K. With the Fermi level less than 0.46 eV above the valence-band top, or less than 3.39 eV below the conduction-band bottom, its energy is below zero, so it would form until it had pushed the Fermi level back.", "The size correction reaches 2.3 eV in the first supercell, so the energy at a charge of −4 is less sure. The level (+2/+1) lies inside r²SCAN's own valence band, and would leave the gap if it moved with that edge to HSE06's. The level (−3/−4) lies inside r²SCAN's own conduction band, and would leave the gap if it moved with that edge to HSE06's. By this method, the last hole at a charge of +2 is bound hardly more deeply, if at all, than one that traps itself in the perfect crystal, which gains 0.72 eV with its self-interaction avoided. So it may belong or pass to the host, and that charge may not be stable. By this method, the last electron at a charge of −4 is bound hardly more deeply, if at all, than one that traps itself in the perfect crystal, which gains perhaps 0.21 eV with its self-interaction avoided. So it may belong or pass to the host, and that charge may not be stable. Its structure at a charge of +2 and +1 isn't described here, and may differ by bonds that are broken or made. Only the nearest neighbours are listed, so longer bonds may be left out. HSE06 often makes so wide a gap too narrow, by a few tenths of an eV or, in the widest, by over 2 eV, so levels may lie further from one edge or both than is given, and one just inside the true gap may be missed. The edges' error also passes into the formation energies of charged states, and of those with a shallow or localised carrier."]}, "run_times": {"this_property": ["Our DFT code, r²SCAN single point, 9 runs: from 27 s (56 atoms, 1 k-point, charged cell) to 58 s (56 atoms, 1 k-point, spin-polarised, charged cell) on 4 vCPUs, summing to 6.1 min.", "Our DFT code, HSE06 single point with band energies (28 atoms, 18 k-points, bands at 7 k-points): 2.0 min on 16 vCPUs (AMD EPYC 9R45).", "Our DFT code, r²SCAN single point with band energies (28 atoms, 54 k-points, bands at 4 k-points): 20 s on 4 vCPUs (Intel Xeon 6975P-C).", "Our DFT code, r²SCAN DFPT Γ-point phonons, permittivity and Born charges with their ground state (28 atoms, 24 k-points, further k-points of its own for the field's response): 4.1 min on 4 vCPUs (Intel Xeon 6975P-C).", "pydefect, finite-size charge corrections, 54 runs: 2 to 3 s each on 4 vCPUs, summing to 2.2 min.", "Its runs, timed or not, include those on the perfect crystal, and any on an element, but not those behind its hull of competing phases."]}}